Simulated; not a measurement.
{"formula": "La2CrPt3As4", "space_group": "P-4m2", "property": "altermagnetism and spin splitting", "method": {"name": "r²SCAN", "program": "dft", "known_error": "Its classing of a given order agreed with a second analysis for all 137 antiferromagnets in our tests, so it is as sure as the calculated order and structure."}, "notes": ["The values leave out spin–orbit coupling.", "The remaining notes are on the crystal's structure and ground state.", "r²SCAN puts the magnetic metals Cr, Fe and Co too low in energy beside many of their compounds, so one that has been made can seem unstable, most of all where that element is among its competing phases.", "r²SCAN can give a metal moments that are too large, or that the real one lacks, and can choose the wrong order."], "caution": "The crystal's structure or ground state is in some doubt; see the notes after the results.", "values": {"is_altermagnet": false, "largest_spin_moment_within_a_sphere_μB": 3.5}, "structure": {"cell": {"a": 4.458, "c": 10.004}, "sites": [["La", "2g", 0, 0.5, 0.2547], ["Cr", "1a", 0, 0, 0], ["Pt", "1b", 0.5, 0.5, 0], ["Pt", "2g", 0, 0.5, 0.6158], ["As", "1c", 0.5, 0.5, 0.5], ["As", "1d", 0, 0, 0.5], ["As", "2g", 0, 0.5, 0.8676]], "relaxed_in": "r²SCAN", "starting_structure": "a calculated one from the Alexandria database"}, "ground_state": {"method": "r²SCAN", "program": "dft", "energy_above_hull_meV_per_atom": 103, "magnetic_order": "antiferromagnetic", "kind_of_order_is_decided_in_this_method": false}, "notes_on_the_results": {"notes": ["In the calculated order, spins are parallel out to 9.97 Å, and opposed in all of the Cr–Cr pairs at 10.00 Å and in all at 10.95 Å. The real crystal's pattern can be another.", "It isn't an altermagnet, since a translation takes one spin's atoms to the other's, which makes the two spins' bands the same at every k-point. None of the orders that were searched is one.", "The remaining notes are on the crystal's structure and ground state.", "The magnetic order is undecided, since the lowest states are too close to rank with confidence."]}}